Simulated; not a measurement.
{"formula": "Cr5FeRh6", "space_group": "Immm", "property": "altermagnetism and spin splitting", "method": {"name": "r²SCAN", "program": "dft", "known_error": "Its classing of a given order agreed with a second analysis for all 137 antiferromagnets in our tests, so it is as sure as the calculated order and structure."}, "notes": ["The remaining notes are on the crystal's structure and ground state.", "r²SCAN puts the magnetic metals Cr, Fe and Co too low in energy beside many of their compounds, so one that has been made can seem unstable, most of all where that element is among its competing phases.", "r²SCAN can give a metal moments that are too large, or that the real one lacks, and can choose the wrong order.", "r²SCAN's large moments on Cr made several metals' volumes over 5% too large in our tests."], "structure": {"cell": {"a": 3.843, "b": 7.283, "c": 11.548}, "sites": [["Cr", "2a", 0, 0, 0], ["Cr", "4i", 0, 0, 0.3306], ["Cr", "4j", 0.5, 0, 0.1644], ["Fe", "2d", 0.5, 0, 0.5], ["Rh", "4h", 0, 0.2441, 0.5], ["Rh", "8l", 0, 0.2528, 0.1656]], "relaxed_in": "r²SCAN", "starting_structure": "a calculated one from the Alexandria database"}, "values": {"is_altermagnet": false, "largest_spin_moment_within_a_sphere_μB": 3.22}, "ground_state": {"method": "r²SCAN", "program": "dft", "energy_above_hull_meV_per_atom": 4, "magnetic_order": "antiferromagnetic"}, "notes_on_the_results": {"notes": ["In the calculated order, spins are opposed in all of the Cr1–Cr3 pairs at 2.70 Å and in all of the Cr2–Cr3 pairs at 2.72 Å. An element's sites are numbered as they come in the structure. The real crystal's pattern can be another.", "It isn't an altermagnet, since a translation takes one spin's atoms to the other's, which makes the two spins' bands the same at every k-point. None of the orders that were searched is one."]}}